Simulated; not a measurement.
{"film": "amorphous Sn–Zn oxide (Sn:Zn = 1:2)", "defect": "one H in an oxygen vacancy", "series": "Single H atoms in oxygen vacancies in amorphous Sn–Zn oxide (Sn:Zn = 1:2), from site to site", "method": "Plane-wave PAW DFT in our DFT code, at the one k-point (¼, ¼, ¼) and at the film's own fixed lattice. r²SCAN found the structures, with the middle of a smooth cutoff at 330 eV in the searches and then at 540 eV. HSE06, DD-PBE0 and HISS are single points at those structures, at 510 eV. DD-PBE0 has 1/ε∞ = 0.269 of exact exchange, by the film's calculated ε∞, and HISS is a double range-separated hybrid. An even number of electrons was relaxed without spin, and then tested for a lower magnetic state in r²SCAN, but in the hybrids only at saddles with a narrow gap. \"HSE06, relaxed\" is no single point, but has each structure converged again in HSE06. At each charge DFT relaxed starting structures about the site, and for a full shell that stayed there a learned potential proposed more. The lowest form at the site was taken, which needn't be the lowest in the cell. Where hops were searched, it then settled, step by step, into any lower minimum that it reaches with its electrons kept, either over less than 0.2 eV or, if that minimum is no hop away, by a way no higher than its lowest hop. Values are for the settled form unless they say otherwise. Only forms with the H on metal were searched, and a hydroxyl beside trapped electrons may lie lower, as one did by 1.1 eV in r²SCAN in a cell of amorphous SnO₂. Further electrons count as the defect's if a metal within 4.2 Å of the H has a good share of them, so their trap may be a new bond beside it. Some starts at −1 moved metals, an O or the H by 1 to 3 Å to make room for one, and how fast such a form arises is unknown. The learned potential followed up only the first round of those starts, and only where that gave a new or lower form. A formation energy has the Fermi level at the conduction edge, counts O from ½O₂ and H from ½H₂ at rest, and has Kumagai and Oba's correction for a charge's images. A level (q/q′) is the Fermi level at which those charges tie. Levels are counted from the same method's conduction edge in the perfect cell, with its atoms at rest, so a negative one is in the gap and a positive one in the band. That edge is at Γ, from a 2×2×2 mesh. Electrons that spread over more than a quarter of the atoms are the band's, and give no value. Atoms' shares and charges, lengths and harmonic wavenumbers are r²SCAN's. A free energy adds the ideal gas and three modes for each atom that comes or goes, and no other change in the film's vibrations or edges. To see whether the glass itself had relaxed, each full shell's form was undone, with any missing O put back in the best of up to 25 holes. A form one hop away wasn't, and may include such a gain. It's the end of one of the lowest few hops, and others may end lower. A metal counts as bonded to O and to H within 2.6 and 2.35 Å for Sn and 2.5 and 2.25 Å for Zn. A bond to O is broken or made if it passes that by 0.15 Å on both sides. Coordinates are in Å from the O, the vacant site, the H or the middle of two H.", "film's_making": "The film is modelled by 6 cubic and periodic cells of 154 atoms, with no surface and no hydrogen of their own. They're fully oxidised (Sn at +4, Zn at +2), so no cation dopes them, and they have no carriers. A learned potential cooled each from a melt, at 30 K/ps from 1,900 to 700 K, at no pressure. Its cations began mixed at random, and cells so small can't show whether they would separate. 1 more of this film's cells was dropped for beginning to crystallise. r²SCAN relaxed the cells to zero pressure, though a cube keeps a shear stress, mostly of 1 to 2 GPa, and aged them: it put a vacancy (neutral, and +2) or a proton at each O, or a hydride beside each metal atom, relaxed, undid that and relaxed again, and kept forms that were over 0.04 eV lower with no O–O or metal–metal bond. A wider search can still find lower ones. A sputtered or ALD film isn't made so, and its structure may differ.", "known_errors": "A random sample of defects was repeated, across some tens of amorphous oxides of In or Sn with various other cations. At the same structures, 34 r²SCAN levels differed in VASP by 0.03 eV, and 70 formation energies by 0.05 (root mean squares; 2 and 4% of the gap). From each method's conduction edge, 136 levels lay on average 0.53 eV higher in r²SCAN than in the RPA with G₀W₀'s edge, and 0.38 higher in HSE06 (20 and 14% of G₀W₀'s gap). DD-PBE0's and HISS's differed from the RPA's by 2 and 4% of it (root mean squares), though their gaps are 19 and 23% wider. None of those was a one-electron level, or that of a hydroxyl's own search. The following tests are of the same methods in amorphous In–Ga–Zn oxides, and not in this film. At 34 sites r²SCAN's search was repeated with twice the effort and another seed. Of their 60 forms, 49 kept their energy within 0.05 eV. Seven came out lower, by up to 0.4 eV (about 30% of r²SCAN's gap), and four higher, by up to 0.75. Forms in five compositions were relaxed again in cells eight times as large, in r²SCAN at the lower cutoff and with no new search. Some bare vacancies then gave their electrons to the band, and fell by 0.4 to 1.5 eV (30% of r²SCAN's gap or more), so the small cell can hold forms that a film wouldn't. They were all three neutral ones whose filled level lay within 0.3 eV of the conduction edge, three of 13 from there to 0.7, and seven of nine at +1 within 0.6, but none of 13 deeper forms. With electrons kept at the defect, 39 levels moved by 0.05 eV (root mean square; 4% of that gap), and 81 formation energies by 0.06, but 20 others, in which more than five atoms move over 0.5 Å, by 0.18 (15%). Those tests were made before starts that rearrange the film were added at −1. With about twice the starts, that form's energy then stayed within 0.05 eV at 11 of 16 sites, fell at two, by up to 0.7 eV (about half of r²SCAN's gap), and rose at three, by up to 0.5. In cells eight times as large, 20 forms with two electrons trapped beside one H were relaxed again too. Five of the nine whose filled level lay over r²SCAN's conduction edge or within 0.3 eV of it gave them to the band, but none of 11 deeper ones. With their electrons kept, their levels moved by 0.05 eV (root mean square; 3% of r²SCAN's gap).", "lab_check": "Nothing that this method gives for defects in this film has been checked against measurements. Against six measured amorphous oxides with Sn or Mg, HSE06's gaps were on average 31% too narrow, and HISS's and DD-PBE0's 12 and 15% off (root mean squares). What follows is of the same method in oxides of In, Ga and Zn alone. We found no measured thermodynamic level or formation energy of this defect in an amorphous film, so those and their trends with composition are unchecked. In crystalline ZnO, r²SCAN makes H on an O site a shallow donor, as is observed. Five of hydrogen's harmonic wavenumbers in crystalline ZnO and In₂O₃ were 5.3% from measured ones in r²SCAN (root mean square, with the stretches' anharmonicity taken out), which just misses our bar of 5%. This defect's two were 8% low and 5% high. HSE06's gap of amorphous InGaZnO₄ is 21% under measured ones, and DD-PBE0's and HISS's are 8 to 9% over.", "cell": {"atoms": "Sn22 Zn44 O88", "side_Å": 12.39, "film's_density_g/cm³": 5.98}, "site": "cell 2, site 92 (Sn3Zn), an O that was chosen at random, apart from its cell's others", "that_O_in_the_perfect_film": {"its_metals_(and_how_many_O_each_has)": "Sn at 2.06 Å (6 O), Zn at 2.08 Å (4 O), Sn at 2.14 Å (6 O), Sn at 2.38 Å (6 O)", "Bader_charge_e": -1.32, "electron's_potential_energy_over_the_mean_at_O_eV": -0.59, "atoms_within_3.5_Å_xyz": "O 0.00 0.00 0.00; Sn 0.56 -0.04 1.99; Zn -2.02 0.39 -0.28; Sn 1.26 1.54 -0.77; Sn 1.42 -1.70 -0.86; O 1.83 1.41 1.22; O -2.10 -1.51 -0.83; O 1.90 -1.56 1.26; O 2.46 -0.04 -1.36; O -0.20 2.89 -0.18; Zn -1.39 -2.49 0.65; O -0.63 -1.66 2.40; O 0.43 -1.48 -2.60; O 0.38 1.67 -2.57; O 0.22 -3.11 -0.26; O -0.58 1.50 2.79; O -2.47 1.50 -1.78; O -3.13 0.53 1.35"}, "cell's_gap_eV": {"r²SCAN": 1.32, "HSE06": 2.46, "DD-PBE0": 3.35, "HISS": 3.39, "HSE06, relaxed": 2.54}, "calculated_static_permittivity_in_the_correction": 14.5, "charges": [{"charge": "+1", "starting_structures": "28", "hydrogen_is": "H on metal", "hydrogen": [{"nearest_O_Å": 2.521, "its_metals": "Sn at 1.85 Å (5 O), Zn at 1.92 Å (3 O)", "Bader_charge_e": -0.48}], "from_the_chosen_site_Å": 0.51, "film's_change": {"furthest_move": "O by 1.14 Å", "move_over_0.5_Å": "3 O, 2 Zn and 1 Sn", "bonds_broken": "2 Zn–O", "bonds_made": "1 Sn–O and 2 Zn–O"}, "atoms_within_3.5_Å_xyz": "H 0.00 0.00 0.00; Sn 0.86 -0.24 1.62; Zn -1.82 0.27 -0.55; Sn 1.74 1.33 -1.17; O -1.61 -1.58 -1.13; O 2.16 1.15 0.82; O 0.22 2.64 -0.48; O -0.31 -1.86 2.07; O -0.26 1.33 2.48; Zn -0.98 -2.68 0.29; O 2.15 -1.76 0.86; O -2.86 0.40 1.08; O 0.68 1.40 -2.82; O 2.81 -0.38 -1.58; O -2.17 1.35 -2.06; O 0.80 -1.41 -2.89; Sn 1.96 -2.29 -1.50; O 0.58 -3.38 -0.64", "H's_wavenumbers_cm⁻¹": [1453, 833, 693], "formation_energy_eV": {"r²SCAN": 3.46, "HSE06": 3.37, "DD-PBE0": 3.75, "HISS": 3.82, "HSE06, relaxed": 3.42}, "of_which_the_images'_correction_in_r²SCAN_eV": 0.06, "a_lower_form_one_hop_away": {"hop": "from H on metal to a hydroxyl", "barrier_in_r²SCAN_eV": 1.19, "formation_energy_eV": {"r²SCAN": 2.87, "HSE06": 2.76, "DD-PBE0": 3.18, "HISS": 3.49, "HSE06, relaxed": 2.8}}, "to_add_for_a_free_energy_eV": {"note": "Those two gases can't be in equilibrium together. In H₂, water sets a far lower potential for O, which wasn't calculated."}}, {"charge": "0", "starting_structures": "11, of which 7 gave electrons to the conduction band", "hydrogen_is": "H on metal", "hydrogen": [{"nearest_O_Å": 2.578, "its_metals": "Sn at 1.83 Å (5 O)", "Bader_charge_e": -0.48}], "trapped_electrons": {"of_the_highest_filled_level": "Sn with 5 O has 26% (and gains 0.56 e)"}, "from_the_chosen_site_Å": 0.41, "film's_change": {"furthest_move": "Zn by 0.41 Å", "bonds_made": "1 Sn–O"}, "trapped_electrons'_Kohn–Sham_level_eV": {"r²SCAN": 0.07, "HSE06": -0.51, "DD-PBE0": -1.31, "HISS": -1.07, "HSE06, relaxed": -0.57}, "formation_energy_eV": {"r²SCAN": 4.71, "HSE06": 4.59, "DD-PBE0": 4.64, "HISS": 5.01, "HSE06, relaxed": 4.6}}, {"charge": "−1", "starting_structures": "88, of which 44 gave electrons to the conduction band, 2 went to another place or bonding and 3 trapped their charge elsewhere in the film", "hydrogen_is": "H on metal", "hydrogen": [{"nearest_O_Å": 2.555, "its_metals": "Zn at 1.76 Å (3 O), Sn at 1.79 Å (5 O)", "Bader_charge_e": -0.46}], "trapped_electrons": {"of_the_highest_filled_level": "Sn with 4 O has 34% (and gains 1.07 e)"}, "from_the_chosen_site_Å": 1.02, "film's_change": {"furthest_move": "O by 1.00 Å", "move_over_0.5_Å": "4 O and 1 Sn", "bonds_broken": "1 Sn–O and 1 Zn–O", "bonds_made": "3 Sn–O and 1 Zn–O"}, "atoms_within_3.5_Å_xyz": "H 0.00 0.00 0.00; Zn -1.45 0.29 -0.95; Sn 1.14 -0.16 1.38; O -1.30 -1.59 -1.52; O 0.00 -1.90 1.79; O 0.01 1.41 2.23; Zn -0.49 -2.60 -0.11; O -2.57 0.39 0.68; Sn 1.88 1.10 -1.66; O 2.31 1.38 0.64; O 0.51 2.71 -1.00; O 2.51 -1.59 0.95; O -1.73 1.41 -2.46; Zn -1.86 0.98 2.59; Zn 0.99 3.11 1.05", "H's_wavenumbers_cm⁻¹": [1752, 747, 660], "trapped_electrons'_Kohn–Sham_level_eV": {"r²SCAN": 0.0, "HSE06": -0.59, "DD-PBE0": -1.38, "HISS": -1.1, "HSE06, relaxed": -0.71}, "formation_energy_eV": {"r²SCAN": 4.88, "HSE06": 4.38, "DD-PBE0": 4.02, "HISS": 4.22, "HSE06, relaxed": 4.33}, "of_which_the_images'_correction_in_r²SCAN_eV": 0.07, "to_add_for_a_free_energy_eV": {"for its H, against 0.05 bar of H₂": {"100 °C": 0.31}, "note": "Those two gases can't be in equilibrium together. In H₂, water sets a far lower potential for O, which wasn't calculated."}}], "level_(+1/−1)_from_the_conduction_edge_eV": {"r²SCAN": 0.71, "HSE06": 0.51, "DD-PBE0": 0.14, "HISS": 0.2, "HSE06, relaxed": 0.45}, "that_level_with_the_lower_forms_one_hop_away_eV": {"r²SCAN": 1.01, "HSE06": 0.81, "DD-PBE0": 0.42, "HISS": 0.36, "HSE06, relaxed": 0.77}, "stable_charge_at_the_conduction_edge,_before_any_hop": {"r²SCAN": "+1", "HSE06": "+1", "DD-PBE0": "+1", "HISS": "+1", "HSE06, relaxed": "+1"}, "those_methods_agree_on_it": true, "formation_energy_of_this_site's_vacancy_with_no_H,_before_any_settling_elsewhere,_by_charge_eV": {"+2": {"r²SCAN": 3.97, "HSE06": 4.05, "DD-PBE0": 4.83, "HISS": 4.95, "HSE06, relaxed": 4.14}, "0": {"r²SCAN": 3.84, "HSE06": 3.52, "DD-PBE0": 3.56, "HISS": 3.83, "HSE06, relaxed": 3.54}}, "energy_of_filling_it_from_H₂,_for_each_H,_with_electrons_at_the_conduction_edge_eV": {"from charge 0 to +1": {"r²SCAN": -0.38, "HSE06": -0.15, "DD-PBE0": 0.19, "HISS": -0.02, "HSE06, relaxed": -0.12}, "from charge +2 to +1": {"r²SCAN": -0.51, "HSE06": -0.68, "DD-PBE0": -1.08, "HISS": -1.13, "HSE06, relaxed": -0.71}}, "notes": ["At charge 0, in r²SCAN, HSE06 and relaxed HSE06, the highest filled level lies over the conduction edge or within 0.6 eV of it, so in a larger cell the band may take its electrons.", "At charge −1, in r²SCAN, the highest filled level lies over the conduction edge or within 0.3 eV of it, so in a larger cell the band may take its electrons."], "note_on_the_runs": "A run of rough relaxations has up to four, with the time of all and the steps of the longest.", "run_times": ["rough r²SCAN relaxations of a search, in our DFT code, 58 runs (154 atoms): 124 to 1,531 s each on 4 vCPUs (AMD EPYC, Intel Xeon).", "relaxations with a learned potential, and not DFT, 2 runs (154 atoms): 5 to 6 s each on one shared H100.", "r²SCAN relaxation and single point, in our DFT code, 6 runs (154 atoms): 138 to 345 s each on 8 vCPUs (AMD EPYC, Intel Xeon).", "single points in HSE06, DD-PBE0, HISS, with the search for lower states, in our DFT code, 4 runs (154 atoms): 37 to 88 s each on one H100.", "HSE06 relaxation and single point, in our DFT code, 4 runs (154 atoms): 20 to 42 s each on one H100.", "r²SCAN force constants by finite differences, in our DFT code, 3 runs (154 atoms): 225 to 558 s each on 8 vCPUs (AMD EPYC, Intel Xeon).", "the molecule O₂ in each method, in our DFT code (2 atoms): 188 s on 8 vCPUs (Intel Xeon).", "the molecule H₂ in each method, in our DFT code (2 atoms): 237 s on 8 vCPUs (Intel Xeon).", "single points in r²SCAN, HSE06, DD-PBE0, HISS, with the search for lower states, in our DFT code (154 atoms): 101 s on one H100.", "single points in HSE06, with the search for lower states, in our DFT code (154 atoms): 34 s on one H100."]}